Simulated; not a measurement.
{"formula": "BaTi5O11", "space_group": "P2_1/c", "property": "point defect", "of": {"defect": "interstitial Ba"}, "method": {"name": "r²SCAN supercell at one k-point, searched from several starting structures in PBEsol, relaxed in VASP, given its energies by single points in our DFT code, corrected for its size, and set against HSE06's band edges, with VASP's changes of energy in a larger supercell of 272 atoms", "program": "VASP 6.6.1 for the supercells' structures, with our DFT code for their energies, our DFT code for the band edges and the permittivity, and pydefect 0.10.1 for the correction", "known_error": "This sort of defect wasn't checked systematically, but donors' levels deeper than 0.1 eV were 0.4 eV from measured ones on average, and anion vacancies' 0.6 eV; formation energies were 0.5 eV off for Schottky and Frenkel pairs, nearly all in halides, and a like calculation of neutral oxygen vacancies was 0.8 eV off; those tests had no larger supercell. All those tests but the oxygen vacancies' had VASP's energies for the supercells, and not our DFT code's. The cells weren't relaxed again in our DFT code, which would usually change the energies only slightly. A capture's relaxation and emission peak are more sensitive to that."}, "notes": ["Charges from +2 to 0 were calculated, in a supercell of 136 atoms whose images lie 9.9 Å apart. There, at one mean-value k-point, away from Γ, VASP relaxed 64 defect structures with PBEsol, and then, with r²SCAN, the best at each charge that the defect held. A relaxation stops, often at its first step in the second functional, once it is predicted to gain under 4 meV more in the first or 8 meV in the second, and that gain is counted. One that runs out of steps may have up to 50 meV left. The size correction (after Kumagai and Oba) uses a static permittivity of 41 to 60 by axis.", "The remaining notes are on the crystal's structure and ground state.", "In a wide-gap oxide of Ti, V, Nb, Ta, Mo or W, the gap in r²SCAN is typically 0 to 15% below the measured edge of absorption, by our tests."], "caution": "Some of these results are doubtful; see the notes after them.", "structure": {"cell": {"a": 7.545, "b": 14.091, "c": 9.939, "beta": 130.28}, "sites": [["Ba", "4e", 0.0344, 0.0823, 0.2346], ["Ti", "4e", 0.0239, 0.661, 0.6559], ["Ti", "4e", 0.2395, 0.1758, 0.6894], ["Ti", "4e", 0.295, 0.6611, 0.0512], ["Ti", "4e", 0.4764, 0.5095, 0.7314], ["Ti", "4e", 0.4906, 0.1743, 0.07], ["O", "4e", 0.0195, 0.6037, 0.84], ["O", "4e", 0.0123, 0.7477, 0.0063], ["O", "4e", 0.2114, 0.5716, 0.6713], ["O", "4e", 0.2346, 0.2394, 0.8709], ["O", "4e", 0.2474, 0.0871, 0.0254], ["O", "4e", 0.2666, 0.7412, 0.8749], ["O", "4e", 0.2809, 0.0833, 0.5835], ["O", "4e", 0.2991, 0.5909, 0.2281], ["O", "4e", 0.4799, 0.2412, 0.2428], ["O", "4e", 0.4988, 0.0979, 0.9119], ["O", "4e", 0.5063, 0.5745, 0.1065]], "relaxed_in": "r²SCAN", "starting_structure": "a measured one from the Crystallography Open Database"}, "values": {"host_band_gap_eV": 4.29, "stable_charges": null, "transition_levels": [{"charges": "+2/+1", "above_valence_band_eV": 3.77, "below_conduction_band_eV": 0.51, "kind": "electron localised at the defect"}, {"charges": "+1/0", "above_valence_band_eV": null, "below_conduction_band_eV": null}], "formation_energy_with_fermi_level_at_valence_band_top_eV": {"+2": -2.01, "+1": 1.76, "0": null}, "formation_energy_with_fermi_level_in_mid_gap_eV": 2.28, "growth_for_these_energies": {"favours_the_defect": "most", "chemical_potentials_from_elements_at_0_K_eV": {"Ba": -3.65}, "in_equilibrium_with": ["solid TiO₂ from the Materials Project", "solid Ba₃Ti₂₀O₄₀ from the Materials Project"]}, "opposite_growth": {"chemical_potentials_from_elements_at_0_K_eV": {"Ba": -6.31}, "in_equilibrium_with": ["O₂ gas at 1000 K and 1 bar", "solid TiO₂ from the Materials Project", "solid Ba₂Ti₉O₂₀ from the Materials Project"], "adds_to_formation_energy_eV": 2.66}, "unpaired_electrons": {"+2": 0, "+1": 1}, "capture_of_a_carrier": {"charge_before": 1, "captures": "hole", "zero_phonon_line_eV": 3.77, "relaxation_energy_eV": 0.75, "mean_phonon_energy_meV": 79, "huang_rhys_factor": 9.5, "classical_barrier_to_nonradiative_capture_eV": 3.04, "emission_peak_if_radiative_eV": 3.02, "emission_width_at_300_K_eV": 0.6}}, "ground_state": {"method": "r²SCAN", "program": "our DFT code", "energy_above_hull_meV_per_atom": 1, "magnetic_order": "none"}, "notes_on_the_results": {"notes": ["Aligned by the mean electrostatic potential, HSE06's valence-band top lies 0.66 eV below r²SCAN's, and its conduction-band bottom 0.51 eV above r²SCAN's, whose gap is 3.12 eV with the supercell's settings. Unless it is said below, a deep level stays put while those edges move, so its depth changes by that edge's shift.", "The formation energies and levels are from single points in our DFT code with r²SCAN, at the same k-point, on the structures that VASP relaxed: the perfect cell's and the defect's at charges of +2, +1 and 0, and also as the trapped electron distorts it. The elements' energies are our DFT code's too, as the chemical potentials are. The structures, the spins, the orbitals that decide which states count, the band masses, the changes in the larger supercell and the relaxation that follows a capture are VASP's. So are r²SCAN's own gap and band edges above, and the energy by which the perfect crystal traps a carrier, which therefore compares only roughly with the energies here.", "With r²SCAN, VASP also relaxed the states that are stable or nearly so in a larger supercell, of 272 atoms whose images lie 15.3 Å apart, and corrected them likewise. That changed their energies by −0.12 eV at +2 and −0.07 eV at +1 with the electron trapped. The results include those changes, while the structures, the relaxation that follows a capture and any other state's energy are the first cell's. Counting from the valence-band top, the first cell alone gave (+2/+1) at 3.72 eV; (+1/0) not settled. A still larger cell might move the formation energy by up to as much again, either way.", "At the level (+2/+1) the electron is localised on a single Ti (one with 6 O neighbours). Its energy is taken from the orbital that it fills, in the distorted cell with that orbital empty, since r²SCAN would spread it out, and moves with the conduction-band bottom from r²SCAN to HSE06. The level (+1/0) isn't given: a further electron may well be held like the one before it, but this method can't show how deeply. It isn't known whether the defect can turn negative.", "At a charge of +2, it has 7 O at 2.36 to 2.80 Å, and one Ti atom has moved 2.5 Å away from it. At a charge of +1 the defect has the localised electron. 55% of its orbital is on one Ti, with 17% on another Ti nearby. The first Ti's 6 bonds to O, of 1.86 to 2.29 Å, change by between −0.03 and +0.11 Å.", "These energies put the crystal 1 meV per atom above its competing phases of other formulas, which is within the functional's error, so it is taken as level with them, which narrows the chemical potentials' range or fixes them. From its element at 0 K, whatever else that would form, it costs 3.65 eV less.", "At a charge of +1 the defect can capture a hole from the valence-band top, which frees 3.77 eV. The atoms then move, by 1.6 amu^½ Å in mass-weighted distance, and give 0.75 eV to phonons, so the emission peaks at 3.02 eV. Of that relaxation, 0.24 eV is the correction for the cell's size, mostly for the ions' polarisation beyond it. The motion and its forces are only those within the cell. By the forces that set off that motion, the phonons' mean energy is 79 meV, and so the Huang–Rhys factor is 9.5. That makes the band 0.57 eV wide at half its height in the cold, and 0.60 eV at 300 K. The two states' parabolas cross 3.0 eV up, which is the classical barrier to capture without light. Any error in HSE06's gap passes into these energies. Stiff modes rule the phonons' mean energy, so the Huang–Rhys factor is a lower bound. The hole is taken from its band's edge, though by this method it first traps itself in this crystal, by 0.63 eV, which would lower the zero-phonon line by as much. In our tests in GaN, this method's emission peaks were 0.15 to 0.9 eV too low.", "These further numbers aren't settled. A state at a charge of 0 isn't counted, since this method can't put a further, loosely held electron on the same footing as the trapped first one. If it is counted, then by r²SCAN's own states, at +2, +1 and 0, without the trapped one, (+1/0) lies 0.61 eV inside the conduction band. A carrier in a wide orbital is counted from its band edge there, and moves with it from r²SCAN to HSE06. The energy of so spread an electron depends on the cell. At its one k-point, the perfect crystal's lowest empty level lies 0.03 eV above the conduction-band bottom.", "A separate search, for the crystal's doping limits, found this defect lower in the first supercell, with a formation energy at the valence-band top of −3.68 eV at a charge of +3 (for a charged state, that is VASP's energy plus the two codes' difference in this study). So which charges are stable isn't settled, nor is any level or energy that this undercuts. By this method an electron also traps itself in the perfect crystal, by 0.36 eV, so no more than the rest of its depth binds it to the defect.", "These numbers aren't settled, and are only for information. The charges that came out stable are +2, +1 and 0. With the Fermi level at the valence-band top, the formation energy came out at 6.04 eV or less at a charge of 0. A bound isn't a run's energy, but that of the next charge with a weakly bound carrier added.", "O₂ is taken as no richer than at 1000 K and 1 bar, and all else is at 0 K. With the Fermi level less than 1.00 eV above the valence-band top its energy is below zero, so it would form until it had pushed the Fermi level back.", "Only its likeliest places were calculated, so a lower one may have been missed. At a charge of +2 it has pushed one Ti so far that it may have taken that atom's site, and left that atom as the interstitial. The two may then cost less apart. Only the nearest neighbours are listed, so longer bonds may be left out. In such a compound of Ti, HSE06's gap may be too wide as well as too narrow, and the levels' depths err with it. The edges' error also passes into the formation energies of charged states, and of those with a shallow or localised carrier."]}, "run_times": {"this_property": ["Our DFT code, r²SCAN single point, 6 runs: from 27 s (68 atoms, 12 k-points) to 2.9 min (137 atoms, 1 k-point, charged cell) on 4 vCPUs (Intel Xeon), summing to 13 min.", "Our DFT code, HSE06 single point with band energies (68 atoms, 8 k-points, bands at 4 k-points): 9.8 min on 32 vCPUs (Intel Xeon).", "Our DFT code, r²SCAN single point with band energies, 2 runs (68 atoms, 24 k-points): 56 s (bands at 4 k-points) and 91 s (bands at 12 k-points) on 4 vCPUs.", "Our DFT code, r²SCAN DFPT Γ-point phonons, permittivity and Born charges with their ground state (68 atoms, 12 k-points, further k-points of its own for the field's response): 8.8 min on 16 vCPUs (AMD EPYC).", "pydefect, finite-size charge corrections, 48 runs: 2 to 15 s each on 4 vCPUs (AMD EPYC), summing to 3.0 min.", "Its runs, timed or not, include those on the perfect crystal, and any on an element, but not those behind its hull of competing phases."]}}